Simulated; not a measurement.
{"formula": "In7GaO12", "space_group": "C2/c", "property": "thermal expansion", "method": {"name": "the quasi-harmonic approximation to first order (Grüneisen's relation), by finite displacements in r²SCAN", "program": "The DFT code for the forces and stresses, with our own scripts for the phonons and their sums", "known_error": "In our test of r²SCAN on 31 insulators without moments, mostly simple and all bonded in three dimensions, the mean coefficient near 300 K was typically 9% from the measured one, and nine in ten were within 20%, while the seven whose axes were compared, all uniaxial, were typically 1 × 10⁻⁶/K off along an axis and 4 at worst, which a crystal that expands more may exceed."}, "notes": ["The phonons are frozen waves at 2 special wavevectors, in supercells of up to 80 atoms, with the crystal pulled and pushed by up to 0.8%.", "The modes and the stiffness are kept as at 0 K, so above 300 K a real crystal's coefficient usually rises further than these do.", "The full quasi-harmonic approximation, which lets the crystal soften as it swells and here, as a simplification, takes each frequency as a straight line in the strain, tends to overshoot in insulators.", "The middle third of the modes may mix unlike ones, so its mean frequency may be that of none of them.", "The listed modes are at the volume of 0 K, and their Grüneisen parameters are for pressure from all sides. A single mode's is less sure than a group's, above all at a low frequency.", "Left out are defects, melting and other changes of phase, and any anharmonicity beyond the modes' shift with strain.", "A mean coefficient is over the directions, and at one temperature unless a range is named. The bulk moduli are Reuss's bound. Those at 0 and 300 K are the static lattice's at those temperatures' volumes, so they have only the softening that comes from swelling. The modes are grouped by frequency, and their Grüneisen parameters are weighted by heat capacity. Those, the thermal pressures and any compliances are at the volume of 0 K with zero-point motion, and the mean coefficient is the thermal pressure over three times the modulus there.", "Wavevectors q are in the reciprocal axes of the conventional cell.", "The remaining notes are on the crystal's structure and ground state.", "The gap of an oxide of Zn, Cd, In or tetravalent Sn in r²SCAN is often half the real one."], "structure": {"cell": {"a": 14.171, "b": 10.045, "c": 10.043, "beta": 134.84}, "sites": [["In", "4a", 0, 0, 0], ["In", "4e", 0, 0.2204, 0.25], ["In", "4e", 0, 0.7093, 0.25], ["In", "8f", 0.2148, 0.2512, 0.7178], ["In", "8f", 0.2446, 0.4973, 0.5299], ["Ga", "4b", 0, 0.5, 0], ["O", "8f", 0.0841, 0.3729, 0.4545], ["O", "8f", 0.098, 0.1341, 0.7419], ["O", "8f", 0.1269, 0.3665, 0.0392], ["O", "8f", 0.1336, 0.4155, 0.7617], ["O", "8f", 0.1346, 0.1396, 0.2293], ["O", "8f", 0.1398, 0.0983, 0.5065]], "relaxed_in": "r²SCAN", "starting_structure": "an ordered model of a disordered alloy, made by putting other elements into a structure from the Materials Project or the Crystallography Open Database and relaxing it with the learned potential PET-OMat"}, "values": {"mean_linear_expansion_at_300_K_1e-6_per_K": 7.0, "expansion_by_axis_at_300_K_1e-6_per_K": {"a": 6.6, "b": 6.8, "c": 7.2}, "principal_expansions_at_300_K_1e-6_per_K": [6.6, 6.8, 7.6], "mean_linear_expansion_by_temperature_1e-6_per_K": {"100 K": 2.4, "200 K": 5.5, "300 K": 7.0, "400 K": 7.8, "500 K": 8.2, "700 K": 8.6, "1000 K": 8.8, "1300 K": 8.9}, "mean_linear_expansion_from_300_to_1000_K_1e-6_per_K": 8.3, "fully_quasi_harmonic_expansion_at_300_K_1e-6_per_K": 7.2, "mean_gruneisen_parameter_at_300_K": 1.37, "mean_frequency_by_third_of_the_modes_cm-1": {"lowest": 141, "middle": 325, "highest": 522}, "gruneisen_parameter_by_third_of_the_modes": {"lowest": 1.0, "middle": 1.7, "highest": 1.4}, "part_of_mean_expansion_by_third_of_the_modes_1e-6_per_K": {"lowest": 2.1, "middle": 3.0, "highest": 1.9}, "thermal_pressure_at_300_K_MPa_per_K": 3.5, "zero_point_swelling_percent_of_volume": 0.68, "volume_at_300_K_Å3_per_atom": 12.8, "density_at_300_K_g_per_cm3": 6.91, "static_bulk_modulus_GPa": 172, "bulk_modulus_at_0_K_GPa": 168, "bulk_modulus_at_300_K_GPa": 165, "heat_capacity_at_constant_pressure_at_300_K_J_per_K_mol_atoms": 20.0, "specific_heat_at_300_K_J_per_g_K": 0.376, "calculated_wavevectors": [{"at": "q = (1/2, 1/2, 0)", "percent_of_zone": 50.0, "modes_as_cm-1_and_gruneisen_parameter": [[68, -0.2], [69, -0.1], [71, 0.9], [74, 0.8], [88, 0.1], [95, 0.4], [104, 0.5], [107, 0.3], [110, 0.6], [110, 0.6], [116, 0.6], [117, 1.0], [117, 0.6], [122, 0.8], [130, 1.4], [130, 1.4], [130, 1.3], [137, 1.0], [137, 1.0], [139, 1.2], [140, 1.2], [140, 1.0], [141, 1.3], [145, 1.1], [149, 1.1], [153, 0.9], [156, 1.5], [160, 1.2], [163, 1.1], [168, 0.9], [172, 1.58], [175, 1.27], [185, 1.5], [193, 1.82], [193, 1.53], [200, 1.64], [203, 1.72], [206, 1.75], [219, 1.51], [233, 1.83], [233, 1.34], [237, 1.3], [242, 1.54], [244, 1.25], [246, 1.33], [249, 1.58], [253, 1.69], [260, 1.49], [276, 2.54], [288, 1.96], [293, 2.06], [296, 2.05], [300, 1.86], [303, 1.99], [308, 1.74], [316, 1.62], [316, 2.05], [323, 1.86], [326, 1.83], [328, 1.87], [330, 1.84], [337, 1.97], [345, 2.03], [346, 1.61], [348, 1.44], [351, 1.66], [352, 1.76], [358, 1.81], [370, 1.75], [370, 1.59], [373, 1.48], [374, 1.69], [377, 1.74], [378, 1.42], [379, 1.78], [389, 1.69], [392, 1.59], [393, 1.69], [400, 1.77], [406, 1.54], [410, 1.5], [419, 1.42], [424, 1.36], [426, 1.32], [433, 1.37], [434, 1.29], [441, 1.34], [444, 1.24], [450, 1.48], [456, 1.33], [473, 1.22], [473, 1.29], [479, 1.14], [486, 1.4], [489, 1.27], [494, 1.26], [509, 1.39], [512, 1.55], [519, 1.52], [522, 1.49], [528, 1.49], [528, 1.44], [540, 1.42], [546, 1.39], [549, 1.53], [554, 1.53], [564, 1.64], [565, 1.45], [574, 1.45], [577, 1.53], [583, 1.55], [590, 1.5], [591, 1.55], [597, 1.51], [600, 1.5], [603, 1.54], [621, 1.47], [627, 1.5], [630, 1.56], [631, 1.57]]}, {"at": "q = (1/2, 1/2, 1/2)", "percent_of_zone": 50.0, "modes_as_cm-1_and_gruneisen_parameter": [[67, -0.1], [69, -0.2], [71, 0.9], [74, 0.8], [90, 0.2], [93, 0.2], [106, 0.4], [107, 0.5], [110, 0.6], [112, 0.4], [115, 0.6], [115, 0.8], [119, 0.7], [119, 0.8], [125, 1.0], [130, 1.0], [131, 1.4], [136, 1.2], [137, 1.2], [138, 1.3], [140, 1.2], [141, 1.1], [145, 1.2], [146, 1.1], [147, 1.2], [152, 1.3], [158, 1.4], [159, 1.2], [166, 1.3], [166, 1.3], [171, 1.11], [174, 1.08], [188, 1.35], [189, 1.74], [198, 1.87], [199, 1.48], [202, 1.75], [203, 1.64], [221, 1.7], [229, 1.56], [230, 1.45], [240, 1.43], [243, 1.21], [243, 1.65], [247, 1.46], [247, 1.35], [256, 1.72], [258, 1.5], [285, 2.27], [288, 2.29], [291, 2.05], [292, 2.05], [302, 1.72], [306, 1.85], [307, 1.61], [309, 1.9], [315, 1.82], [317, 2.34], [327, 1.98], [327, 1.89], [336, 1.71], [341, 1.57], [343, 1.57], [345, 1.81], [349, 1.6], [352, 1.97], [352, 1.91], [360, 1.76], [364, 1.77], [370, 1.52], [372, 1.57], [373, 1.55], [375, 1.52], [383, 1.59], [384, 1.59], [390, 1.73], [392, 1.56], [394, 1.56], [396, 1.76], [401, 1.91], [411, 1.42], [416, 1.39], [426, 1.36], [429, 1.27], [433, 1.42], [435, 1.3], [439, 1.23], [443, 1.43], [454, 1.51], [457, 1.19], [471, 1.25], [473, 1.25], [481, 1.12], [485, 1.22], [488, 1.3], [492, 1.48], [508, 1.57], [512, 1.33], [516, 1.48], [521, 1.45], [529, 1.49], [537, 1.45], [541, 1.43], [544, 1.41], [549, 1.55], [555, 1.47], [562, 1.57], [564, 1.57], [573, 1.48], [577, 1.49], [582, 1.55], [592, 1.54], [594, 1.5], [595, 1.5], [600, 1.54], [604, 1.53], [621, 1.48], [622, 1.47], [631, 1.56], [632, 1.57]]}]}, "ground_state": {"method": "r²SCAN", "program": "dft", "energy_above_hull_meV_per_atom": 19, "magnetic_order": "none"}, "notes_on_the_results": {"notes": ["As a check, a set that samples the zone more coarsely (one special wavevector, in a supercell of 80 atoms) gives a mean coefficient of 7.0 × 10⁻⁶/K and a mean Grüneisen parameter of 1.37, both at 300 K. In one direction the two sets' coefficients differ by up to 0.2 × 10⁻⁶/K. Both sets were chosen by the learned potentials PET-OMAD and PET-MAD, which give 7.6 and 7.6 × 10⁻⁶/K for the mean coefficient at 300 K, on structures that the potentials relaxed and DFT didn't.", "In the coarser set of wavevectors, the Grüneisen parameters of the groups of modes differ by up to 0.03, and their mean frequencies by up to 1%.", "Modes with a negative Grüneisen parameter cancel under 1% of what the rest adds to the mean coefficient. In the coarser set that share is 0%.", "In so low a symmetry the expansion's principal directions needn't be the cell's axes. That of the lowest coefficient lies at 4° to a, 90° to b and 49° to c, and that of the highest at 86° to a, 90° to b and 41° to c. At the rate that holds at 300 K, β changes by −0.02° for each 1000 K.", "In DFT the crystal has no imaginary mode at the wavevectors that were calculated for these numbers, near the volume that zero-point motion gives it. It is stable throughout the zone in the learned potentials PET-OMAD, PET-MAD and PET-OMat, on structures that the potentials relaxed and DFT didn't.", "A separate calculation of its harmonic spectrum, by frozen waves, found no imaginary mode at its own wavevectors."]}, "run_times": {"this_property": ["The learned potential PET-OMAD, relaxation, and quasi-harmonic phonons in supercells (40-atom unit cell): 7.0 min on 16 vCPUs (Intel Xeon).", "The learned potential PET-MAD, relaxation, and quasi-harmonic phonons in supercells (40-atom unit cell): 12 min on 16 vCPUs (AMD EPYC).", "The learned potential PET-OMat, relaxation, and quasi-harmonic phonons in supercells (40-atom unit cell): 6.7 min on 16 vCPUs (Intel Xeon).", "r²SCAN single point, 1332 runs: from 12 s (40 atoms, 45 k-points) to 3.1 min (80 atoms, 24 k-points) on 16 vCPUs, summing to 28 h.", "Together these used 459 vCPU-hours."]}}